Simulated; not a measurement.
{"formula": "BaPd2Sn2", "space_group": "C2/m", "property": "Bader charges", "method": {"name": "r²SCAN, with Bader's analysis of the density", "program": "our DFT code", "known_error": "In our tests on over 100 crystals, our DFT code's and VASP's mean charges of an element differed by 0.01 e in the median, and by about 0.3 e at most, in perchlorates, where our DFT code's match a calculation with all the electrons."}, "notes": ["A Bader charge is not an oxidation state: in a salt it's usually smaller, and in an alloy it also counts how the atoms share the space.", "Our own script averages the atoms' charges, and gives any maximum of the density on a bond between two like atoms of a non-metal or metalloid to those atoms.", "Electrons between the atoms, as in an electride, count as an atom's unless the density has a maximum there.", "The values leave out spin–orbit coupling."], "caution": "The crystal's structure or ground state is in some doubt; see the notes after the results.", "values": {"mean_charges_e": {"Ba": 1.32, "Pd": -0.75, "Sn": 0.09}, "mean_basin_volumes_Å3": {"Ba": 27.1, "Pd": 23.2, "Sn": 26.6}}, "structure": {"cell": {"a": 11.585, "b": 4.746, "c": 4.94, "beta": 111.14}, "sites": [["Ba", "2a", 0, 0, 0], ["Pd", "4i", 0.2493, 0, 0.8135], ["Sn", "4i", 0.3518, 0, 0.3946]], "relaxed_in": "r²SCAN", "starting_structure": "a calculated one, made by putting other elements into a structure from the Materials Project or the Crystallography Open Database and relaxing it with the learned potential PET-OMat"}, "ground_state": {"method": "r²SCAN", "program": "our DFT code", "energy_above_hull_meV_per_atom": 7, "magnetic_order": "none"}, "notes_on_the_results": {"notes": ["The remaining notes are on the crystal's structure and ground state.", "The crystal lies 7 meV per atom above another structure of this formula, one from OQMD in space group P2_1/m."]}, "run_times": {"this_property": ["Our DFT code, r²SCAN single point with Bader charges (5 atoms, 768 k-points): 20 s on 4 vCPUs (AMD EPYC)."]}}